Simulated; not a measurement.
{"formula": "Sr3SbBr3", "space_group": "Pm-3m", "property": "spin–orbit splittings at the band edges", "method": {"name": "r²SCAN with spin–orbit coupling", "program": "dft", "known_error": "In our tests on 11 semiconductors with no atom heavier than tellurium, r²SCAN's split-off energies were typically 5% under the measured ones (in Carrier and Wei, arXiv:cond-mat/0403409), while its gaps are usually too narrow, and its spin splittings have had only one test against measurement (Sakano et al., arXiv:1205.3005)."}, "notes": ["The bands, and so the gap, were made self-consistent with spin–orbit coupling, with no atom moved.", "The crystal has an inversion, which with time reversal keeps every level twofold, so no band's spins are split.", "The remaining notes are on the crystal's structure and ground state.", "The gap in r²SCAN+rVV10 is typically 20 to 30% too narrow, by our tests.", "With spin–orbit coupling a gap in r²SCAN+rVV10 is usually too narrow, so it needn't be nearer the real one than the gap without."], "values": {"r²SCAN_gap_without_the_coupling_eV": 1.86, "r²SCAN_gap_with_the_coupling_eV": 1.7, "valence_top_at": "Γ", "conduction_bottom_at": "Γ", "valence_split_off_energy_eV": 0.49, "valence_spin_splitting_meV": 0, "valence_spin_splitting_coefficient_α_eV_Å": 0, "conduction_split_off_energy_eV": 0.005, "conduction_spin_splitting_meV": 0, "conduction_spin_splitting_coefficient_α_eV_Å": 0}, "structure": {"cell": {"a": 6.389}, "sites": [["Sr", "3c", 0, 0.5, 0.5], ["Sb", "1b", 0.5, 0.5, 0.5], ["Br", "3d", 0.5, 0, 0]], "relaxed_in": "r²SCAN+rVV10", "starting_structure": "a calculated one, made by putting other elements into a structure from the Materials Project or the Crystallography Open Database and relaxing it with the learned potential PET-OMat"}, "ground_state": {"method": "r²SCAN+rVV10", "program": "dft", "energy_above_hull_meV_per_atom": 17, "magnetic_order": "none"}, "notes_on_the_results": {"notes": ["Without the coupling, the valence edge at Γ is a threefold level. With it, the edge there is fourfold, counting spins, and a twofold level lies 489 meV lower, which is the split-off energy.", "Without the coupling, the conduction edge at Γ is a threefold level. With it, the edge there is fourfold, counting spins, and a twofold level lies 4.6 meV higher, which is the split-off energy."]}, "run_times": {"this_property": ["r²SCAN single point, 2 runs (7 atoms): 6 s (32 k-points) and 7 s (128 k-points) on 4 vCPUs (Intel Xeon).", "r²SCAN single point with band energies, 2 runs (7 atoms, 32 k-points): 5 s (bands at 19 k-points) and 5 s (bands at 2 k-points) on 4 vCPUs.", "r²SCAN+SOC single point with band energies (7 atoms, 32 k-points, with a search for the band edges over many further k-points): 8 s on 16 vCPUs (Intel Xeon).", "Together these used 3.7 vCPU-minutes."]}}